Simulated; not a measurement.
{"material": "amorphous Al₅₈Si₂₂Sr₂₀ oxide", "family": "amorphous high-κ oxides", "design": {"base": "Al", "second": "Si", "second_percent": 22, "third": "Sr", "third_percent": 20, "fourth": null, "fourth_percent": 0, "nitrogen": 0}, "nominal_atomic_percent": {"Al": 23.11, "O": 60.16, "Si": 8.76, "Sr": 7.97}, "method": "One cell of this glass, which learned potentials quenched from the melt and DFT then relaxed. One cell's values scatter about the glass's. Springs kept the hot anions from pairing. So fast a quench leaves more disorder than a real glass has, and the composition may really crystallise or unmix. VASP then calculated the cells in r²SCAN+rVV10 at one k-point, without spin. A learned potential proposes how the ions follow a strain or a field, and directions in which it slides are pinned. That can leave one cell's modulus a fifth too high. The moduli are Voigt's averages, an upper bound. Neighbours are counted within 1.32 times the cation's usual distance to its three nearest anions, and their means are over the cations. The mean bond length averages each kind of bond's median. The formation energy is from the elements' crystals and molecules, with no correction. The electrons' responses are plain r²SCAN's. The spectrum is of independent electrons on a finer mesh, with the empty bands raised by HSE06's shift. Tauc's line is fitted where α is 30,000 to 200,000 per cm, and no gap is given where it ends well below the cells' lowest transitions. The index is at 633 nm, from ε∞ in a finite field, with that spectrum's dispersion.", "check_against_measurements": {"summary": "Against measurements on dense films and bulk glasses of oxides and oxynitrides, this method's mean error, and its root-mean-square error in a change, were: density 1% low and 5% (45 cases); Young's modulus 18% low and 21% (29 cases); index 1% high and 3% (34 cases); dielectric constant κ 3% low and 37% (76 cases); Tauc gap 13% low and 23% (31 cases, and 1 with no value). Over amorphous materials of all sorts, they were 1% high and 2% for 50 bond lengths, and 1% high and 13% for 53 coordination numbers. No formation energy or thermal conductivity was compared.", "properties": {"density": {"bar": "met", "least_change_taken_as_resolved": "12%"}, "Young's modulus": {"bar": "missed, with an error in a change of 21% (23% among films), against a bar of 11% and 64% for predicting no change", "least_change_taken_as_resolved": "26%"}, "refractive index": {"bar": "missed, with an error in a change of 4.1% among films, against a bar of 3.5% and 19% for predicting no change", "least_change_taken_as_resolved": "7%"}, "dielectric constant κ": {"bar": "missed, with an error in a change of 37% (45% among films), against a bar of 15% and 90% for predicting no change", "least_change_taken_as_resolved": "57%"}, "Tauc gap": {"bar": "missed, with an error in a change of 23%, against a bar of 9% and 39% for predicting no change", "least_change_taken_as_resolved": "26%"}, "mean bond length": {"bar": "missed, with an error in a change of 2.7% among films, against a bar of 2% and 22% for predicting no change", "least_change_taken_as_resolved": "4%"}, "mean coordination number": {"bar": "missed, with an error in a change of 13% (15% among films), against a bar of 10% and 69% for predicting no change", "least_change_taken_as_resolved": "17%"}}}, "atoms_in_the_cell": {"Al": 24, "O": 62, "Si": 9, "Sr": 8}, "density_g_per_cm3": 2.98, "youngs_modulus_gpa": 73.258, "mean_coordination": 4.585, "mean_bond_length_angstrom": 1.966, "formation_energy_ev_per_atom": -3.179, "static_dielectric_constant": 7.411, "refractive_index": 1.588, "tauc_gap_ev": 5.663, "bulk_modulus_gpa": 48.025, "shear_modulus_gpa": 29.403, "electronic_dielectric_constant": 2.483, "hse06_gap_between_levels_at_gamma_ev": 5.311, "failures": [], "structure_from_the_learned_potential": {"cubic_cell_side_angstrom": 11.321, "positions_angstrom": {"Al": [[8.606, 7.942, 2.414], [10.365, 8.027, 11.105], [3.576, 5.612, 6.161], [7.818, 3.49, 11.015], [6.308, 0.751, 3.7], [9.237, 4.147, 6.429], [8.476, 2.864, 2.454], [5.859, 8.566, 1.446], [1.091, 10.205, 0.856], [10.795, 3.634, 3.914], [2.389, 7.074, 8.112], [9.297, 1.453, 4.937], [5.481, 8.845, 4.466], [3.707, 7.12, 3.571], [6.479, 0.009, 9.611], [0.104, 6.01, 6.05], [3.768, 11.024, 1.052], [2.561, 9.594, 3.712], [2.007, 4.074, 4.084], [1.12, 7.303, 1.814], [5.594, 7.115, 6.915], [5.668, 8.323, 9.723], [7.825, 6.759, 11.001], [4.163, 2.624, 7.714]], "O": [[1.692, 8.656, 8.337], [2.54, 2.55, 4.794], [9.795, 1.936, 3.254], [2.472, 11.079, 8.812], [0.675, 4.279, 10.284], [4.75, 9.651, 0.737], [1.567, 5.971, 0.806], [7.566, 1.253, 4.878], [0.553, 4.753, 4.866], [4.956, 0.857, 1.623], [5.985, 6.986, 8.63], [8.591, 7.509, 9.616], [6.249, 8.435, 5.982], [9.591, 4.525, 3.027], [0.029, 6.917, 10.21], [5.354, 5.742, 5.827], [3.825, 7.101, 7.155], [10.874, 7.632, 5.617], [4.927, 1.73, 4.147], [7.999, 3.065, 6.983], [5.784, 3.071, 8.294], [3.712, 8.586, 4.671], [8.229, 2.79, 9.507], [3.154, 5.512, 4.291], [7.248, 3.945, 3.212], [0.179, 8.65, 1.065], [4.091, 8.922, 9.349], [9.023, 2.946, 0.808], [0.035, 0.221, 1.174], [0.113, 6.962, 3.186], [0.912, 3.259, 2.902], [4.149, 1.365, 6.545], [3.511, 4.101, 7.061], [7.462, 9.126, 1.85], [10.137, 2.937, 5.476], [5.302, 7.727, 2.972], [9.673, 8.878, 3.459], [7.073, 0.428, 11.201], [2.462, 6.044, 9.556], [7.384, 5.135, 10.816], [9.195, 9.545, 7.881], [7.179, 0.78, 8.188], [10.152, 0.072, 5.468], [2.868, 11.246, 4.606], [4.839, 0.482, 9.639], [6.191, 7.54, 11.272], [8.321, 5.112, 5.304], [9.608, 9.586, 10.528], [9.122, 7.248, 0.831], [7.279, 1.401, 2.254], [3.046, 2.328, 9.055], [2.547, 7.937, 2.582], [7.86, 6.617, 3.194], [1.991, 9.565, 10.844], [2.807, 0.777, 11.271], [0.842, 9.425, 4.239], [6.072, 10.408, 4.08], [1.666, 6.058, 6.847], [6.208, 2.879, 0.236], [10.454, 5.087, 7.184], [2.396, 10.523, 2.128], [6.982, 9.604, 9.428]], "Si": [[8.642, 9.083, 9.285], [3.612, 1.32, 5.013], [8.234, 5.177, 3.695], [3.283, 0.863, 9.731], [7.308, 2.409, 8.275], [6.262, 1.417, 0.902], [11.022, 8.224, 4.087], [2.599, 9.535, 9.376], [1.143, 5.798, 10.568]], "Sr": [[7.697, 10.426, 6.215], [1.167, 3.849, 8.009], [0.672, 0.649, 3.596], [5.104, 5.011, 9.882], [9.005, 10.96, 1.258], [6.136, 3.558, 5.377], [0.04, 9.837, 6.862], [0.177, 2.664, 0.639]]}}, "structure_relaxed_by_dft": {"cubic_cell_side_angstrom": 11.305, "positions_angstrom": {"Al": [[8.599, 7.941, 2.402], [10.35, 8.012, 11.078], [3.562, 5.613, 6.152], [7.815, 3.485, 11.0], [6.313, 0.748, 3.702], [9.208, 4.166, 6.434], [8.463, 2.862, 2.454], [5.857, 8.56, 1.434], [1.082, 10.171, 0.865], [10.774, 3.631, 3.909], [2.394, 7.055, 8.112], [9.293, 1.464, 4.952], [5.487, 8.822, 4.449], [3.707, 7.1, 3.552], [6.459, 0.007, 9.595], [0.105, 6.012, 6.054], [3.746, 11.014, 1.05], [2.557, 9.569, 3.709], [1.998, 4.061, 4.089], [1.105, 7.267, 1.813], [5.595, 7.104, 6.903], [5.672, 8.303, 9.698], [7.823, 6.751, 10.98], [4.15, 2.622, 7.708]], "O": [[1.698, 8.636, 8.336], [2.53, 2.533, 4.795], [9.782, 1.944, 3.267], [2.455, 11.07, 8.803], [0.671, 4.258, 10.229], [4.741, 9.647, 0.746], [1.546, 5.926, 0.808], [7.565, 1.251, 4.877], [0.549, 4.751, 4.868], [4.921, 0.881, 1.606], [6.0, 6.965, 8.613], [8.604, 7.507, 9.607], [6.252, 8.42, 5.966], [9.566, 4.517, 3.019], [0.036, 6.904, 10.187], [5.338, 5.745, 5.799], [3.832, 7.087, 7.163], [10.859, 7.631, 5.617], [4.927, 1.712, 4.15], [7.974, 3.074, 6.973], [5.766, 3.067, 8.291], [3.719, 8.559, 4.656], [8.212, 2.764, 9.499], [3.14, 5.501, 4.278], [7.221, 3.946, 3.193], [0.175, 8.623, 1.063], [4.105, 8.928, 9.334], [9.015, 2.921, 0.808], [0.033, 0.213, 1.183], [0.079, 6.948, 3.175], [0.91, 3.255, 2.904], [4.134, 1.349, 6.553], [3.507, 4.092, 7.037], [7.463, 9.12, 1.821], [10.114, 2.957, 5.481], [5.299, 7.706, 2.949], [9.643, 8.884, 3.466], [7.052, 0.43, 11.184], [2.477, 6.034, 9.556], [7.385, 5.128, 10.796], [9.199, 9.55, 7.869], [7.159, 0.771, 8.166], [10.163, 0.094, 5.493], [2.87, 11.211, 4.604], [4.824, 0.501, 9.623], [6.191, 7.529, 11.251], [8.294, 5.114, 5.294], [9.607, 9.585, 10.517], [9.117, 7.231, 0.828], [7.257, 1.404, 2.257], [3.024, 2.336, 9.041], [2.527, 7.91, 2.58], [7.844, 6.622, 3.18], [2.007, 9.558, 10.842], [2.789, 0.794, 11.261], [0.839, 9.407, 4.227], [6.073, 10.384, 4.049], [1.676, 6.047, 6.836], [6.201, 2.89, 0.235], [10.432, 5.1, 7.186], [2.386, 10.5, 2.128], [6.981, 9.59, 9.411]], "Si": [[8.639, 9.083, 9.271], [3.607, 1.303, 5.015], [8.209, 5.179, 3.684], [3.266, 0.873, 9.721], [7.289, 2.401, 8.26], [6.242, 1.423, 0.901], [10.995, 8.218, 4.084], [2.605, 9.523, 9.369], [1.142, 5.773, 10.542]], "Sr": [[7.698, 10.396, 6.201], [1.144, 3.803, 7.957], [0.682, 0.652, 3.593], [5.09, 4.999, 9.886], [8.99, 10.967, 1.258], [6.114, 3.559, 5.365], [0.063, 9.821, 6.855], [0.202, 2.661, 0.632]]}}, "run_times": ["melt and quench on the learned potential PET-MAD-S 1.6, 6 runs (98 to 105 atoms): 3,847 to 4,562 s each on 4 vCPUs (Intel Xeon).", "r²SCAN+rVV10 relaxation in VASP, 6 runs (98 to 105 atoms): 353 to 1,071 s each on 16 vCPUs (AMD EPYC, Intel Xeon).", "r²SCAN response to a field in VASP, 4 runs (98 to 103 atoms): 1,012 to 1,954 s each on 16 vCPUs (AMD EPYC, Intel Xeon).", "r²SCAN+rVV10 force constants in VASP, 4 runs (98 to 103 atoms): 470 to 804 s each on 16 vCPUs (AMD EPYC, Intel Xeon).", "r²SCAN+rVV10 elastic constants in VASP, 6 runs (98 to 105 atoms): 676 to 1,190 s each on 16 vCPUs (AMD EPYC, Intel Xeon).", "HSE06 levels in VASP, 4 runs (98 to 103 atoms): 92 to 159 s each on 16 vCPUs (Intel Xeon).", "r²SCAN optical spectrum in VASP, 4 runs (98 to 103 atoms): 391 to 668 s each on 16 vCPUs (AMD EPYC, Intel Xeon)."]}